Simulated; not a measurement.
{"formula": "HfTiSbAs", "space_group": "P-6m2", "property": "plasma frequency and Fermi velocity", "method": {"name": "r²SCAN", "program": "The DFT code and BoltzTraP2 26.3.1", "known_error": "In our tests on 28 metals, its plasma frequencies missed the measured ones by 13% in the median and were mostly too high, most of all in the magnets Fe and FeSn, at 1.7 and 2.6 times the measured."}, "notes": ["BoltzTraP2 interpolated the bands from 684 irreducible k-points. The sums over the Fermi surface are at 300 K, without spin–orbit coupling. The plasma frequency is Drude's, unscreened. All electrons are taken to have one mean free path λ, which isn't calculated. Correlations that make electrons heavier are left out."], "values": {"plasma_frequency_eV": 2.15, "rms_fermi_velocity_1e5_m_per_s": 3.19, "resistivity_times_mean_free_path_1e-16_ohm_m2": 37.6, "lowest_plasma_frequency_eV": 1.86, "highest_plasma_frequency_eV": 2.28, "resistivity_times_mean_free_path_along_best_axis_1e-16_ohm_m2": 33.2, "resistivity_times_mean_free_path_along_worst_axis_1e-16_ohm_m2": 51.2}, "structure": {"cell": {"a": 3.829, "c": 12.854}, "sites": [["Hf", "2g", 0, 0, 0.3522], ["Ti", "2h", "1/3", "2/3", 0.1383], ["Sb", "1a", 0, 0, 0], ["Sb", "1d", "1/3", "2/3", 0.5], ["As", "2i", "2/3", "1/3", 0.2382]], "relaxed_in": "r²SCAN", "starting_structure": "a calculated one from the Open Quantum Materials Database"}, "ground_state": {"method": "r²SCAN", "program": "dft", "energy_above_hull_meV_per_atom": 2, "magnetic_order": "none"}, "notes_on_the_results": {"notes": ["The plasma frequency is 2.28 eV in the ab plane and 1.86 along c, with a root mean square of 2.15. On their own k-mesh, these sums have 0.35 states per eV and atom at the Fermi level.", "The resistivity times λ is 33.2 × 10⁻¹⁶ Ω m² in the ab plane and 51.2 along c, with a harmonic mean of 37.6."]}, "run_times": {"this_property": ["r²SCAN single point with band energies, 2 runs (8 atoms, 300 k-points): 19 s (bands at 57 k-points) and 28 s (bands at 99 k-points) on 4 vCPUs (AMD EPYC).", "r²SCAN single point with band energies, 5 runs (8 atoms, 300 k-points): from 16 s (bands at 320 k-points) to 25 s (bands at 684 k-points) on 16 vCPUs (AMD EPYC), summing to 99 s.", "BoltzTraP2, band interpolation and Boltzmann transport, 4 runs (8 atoms, 8 bands): from 3 s (57 irreducible k-points) to 6 s (684 irreducible k-points) on 4 vCPUs (AMD EPYC), summing to 18 s.", "Together these used 31 vCPU-minutes."]}}